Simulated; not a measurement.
{"formula": "La4MgAl2", "space_group": "R-3m", "property": "relaxed structure and formation energy", "method": {"name": "r²SCAN", "program": "dft", "known_error": "On alloys and other crystals with few anions or none in our tests, it missed measured formation enthalpies by 0.05 eV per atom and volumes by 1.5% on average. Its competing phases and elements may have used any of our builds. Put on one zero, their energies agreed within 0.13 meV per atom in nine of ten, but about one magnetic run in fifty ended in another state."}, "notes": ["A learned potential took the relaxation's first steps, and DFT finished it. No distortion of lower symmetry was looked for, except any that an order of spins or orbitals brings, so the crystal may be unstable against one.", "The hull is built from a list of measured and predicted phases of these elements, in the same method. Most of those were relaxed by a learned potential and then loosely by DFT, which in a few left the potential's cell as it was.", "The states at the Fermi level are averaged over about 0.1 eV.", "A label such as La1 counts that element's sites, in the structure's order.", "The formation energy is relative to double hcp La, hcp Mg and fcc Al.", "Our list of phases has no other structure of this formula, so none was compared."], "structure": {"cell": {"a": 5.379, "c": 25.98}, "sites": [["La", "6c", 0, 0, 0.1332], ["La", "6c", 0, 0, 0.3853], ["Mg", "3a", 0, 0, 0], ["Al", "6c", 0, 0, 0.257]], "relaxed_in": "r²SCAN", "before_relaxation": {"source": "a calculated one from the Alexandria database", "space_group": "R-3m", "cell": {"a": 5.369, "c": 25.862}, "sites": [["La", "6c", 0, 0, 0.1325], ["La", "6c", 0, 0, 0.3847], ["Mg", "3a", 0, 0, 0], ["Al", "6c", 0, 0, 0.257]]}}, "values": {"formation_energy_eV_per_atom": -0.237, "energy_above_hull_meV_per_atom": 72, "cohesive_energy_eV_per_atom": 3.75, "band_gap_eV": 0.0, "states_at_fermi_level_per_eV_per_atom": 0.97, "unenhanced_sommerfeld_coefficient_mJ_per_K2_per_mol_of_atoms": 2.29, "density_g_per_cm3": 4.85, "volume_Å3_per_atom": 31.0, "magnetic_order": "none", "dimensions_of_bonding": 3, "is_polar": false, "nearest_neighbours_Å": {"La–Al": 3.17, "La–Mg": 3.39}, "neighbours": {"La1": "4 Al (1 at 3.22 and 3 at 3.44 Å), 1 Mg at 3.46 Å and 6 La (3 at 3.56 and 3 at 3.76 Å)", "La2": "4 Al (3 at 3.17 and 1 at 3.33 Å), 3 Mg at 3.39 Å and 3 La at 3.76 Å", "Mg": "8 La (6 at 3.39 and 2 at 3.46 Å)", "Al": "8 La at 3.17 to 3.44 Å"}, "shortest_distances_of_other_pairs_Å": {"Mg–Al": 3.68}, "lowest_mixture_of_other_formulas": [{"formula": "La3Al", "space_group": "P6_3/mmc", "share_of_atoms": 0.429, "formation_energy_eV_per_atom": -0.259, "structure_is_from": "the Materials Project"}, {"formula": "LaAl", "space_group": "Cmcm", "share_of_atoms": 0.357, "formation_energy_eV_per_atom": -0.466, "structure_is_from": "the Materials Project"}, {"formula": "LaMg2", "space_group": "Fd-3m", "share_of_atoms": 0.214, "formation_energy_eV_per_atom": -0.15, "structure_is_from": "the Materials Project"}], "energy_above_that_mixture_meV_per_atom": 72}, "notes_on_the_results": {"notes": ["No lower state came from starting with parallel or opposed spins. The first, coarse run had moments, which died in the relaxation."]}, "run_times": {"relaxation_and_ground_state": ["The learned potential PET-MAD, first guess at the structure, which DFT may not use (7 atoms): 17 s on 4 vCPUs (AMD EPYC).", "r²SCAN single point, 11 runs (7 atoms): from 5 s (196 k-points, light settings) to 20 s (196 k-points, spin-polarised, light settings) on 4 vCPUs, summing to 2.3 min.", "r²SCAN single point, 6 runs (14 atoms, spin-polarised, light settings): from 7 s (98 k-points) to 24 s (100 k-points) on 16 vCPUs, summing to 87 s.", "r²SCAN relaxation, 2 runs (7 atoms, 196 k-points, spin-polarised, 5 steps): 15 to 17 s each on 16 vCPUs (AMD EPYC).", "r²SCAN single point with band energies (7 atoms, 242 k-points, bands at 150 k-points): 9 s on 16 vCPUs (AMD EPYC).", "Together these used 44 vCPU-minutes."]}}